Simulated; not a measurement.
{"formula": "RhPd2Pt2", "space_group": "R-3m", "property": "Bader charges", "method": {"name": "r²SCAN, with Bader's analysis of the density", "program": "our DFT code", "known_error": "In our tests on over 100 crystals, our DFT code's and VASP's mean charges of an element differed by 0.01 e in the median, and by about 0.3 e at most, in perchlorates, where our DFT code's match a calculation with all the electrons."}, "notes": ["A Bader charge is not an oxidation state: in a salt it's usually smaller, and in an alloy it also counts how the atoms share the space.", "Our own script averages the atoms' charges, and gives any maximum of the density on a bond between two like atoms of a non-metal or metalloid to those atoms.", "Electrons between the atoms, as in an electride, count as an atom's unless the density has a maximum there.", "The values leave out spin–orbit coupling.", "The remaining notes are on the crystal's structure and ground state.", "The magnetic orders were compared without spin–orbit coupling, which is strong on Rh, and can change which is lowest.", "r²SCAN can give a metal moments that are too large, or that the real one lacks, and can choose the wrong order."], "structure": {"cell": {"a": 2.754, "c": 34.138}, "sites": [["Rh", "3a", 0, 0, 0], ["Pd", "6c", 0, 0, 0.1334], ["Pt", "6c", 0, 0, 0.3987]], "relaxed_in": "r²SCAN", "starting_structure": "a calculated one from the Alexandria database"}, "values": {"mean_charges_e": {"Rh": 0.21, "Pd": 0.03, "Pt": -0.14}, "mean_basin_volumes_Å3": {"Rh": 13.7, "Pd": 14.7, "Pt": 15.9}}, "ground_state": {"method": "r²SCAN", "program": "our DFT code", "energy_above_hull_meV_per_atom": 29, "magnetic_order": "ferromagnetic"}, "run_times": {"this_property": ["Our DFT code, r²SCAN single point with Bader charges (5 atoms, 1,568 k-points, spin-polarised): 81 s on 4 vCPUs (AMD EPYC)."]}}